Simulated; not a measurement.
{"formula": "BaSe2O5", "space_group": "P2_1/c", "property": "surface energy and band edges", "of": {"face": "(0 1 1)", "termination": "half a plane of O, with Se at 1.62 Å, O at 1.77 Å, O at 2.05 Å, Se at 2.17 Å, half a plane of O at 2.35 Å and O at 2.59 Å beneath it as cut"}, "method": {"name": "r²SCAN on a slab, with HSE06 for the band edges that are marked so", "program": "dft", "known_error": "In our tests on ten faces, ionisation energies were on average 0.4 eV off in HSE06 and 0.8 in r²SCAN, and up to 1.1 and 1.7 too low (MgO), and seven faces' affinities 0.3 and 0.4 eV off on average, and up to 0.9 and 1.2; the surface energy is untested."}, "notes": ["The band edges are the crystal's own, and leave out the face's states in the gap.", "The cut isn't flat, but goes round some atoms.", "The cut breaks 8.6 Ba–O (2.86 to 2.98 Å) bonds per nm², for the two new faces together.", "The slab is bare and stoichiometric. A learned potential (PET-OMat) chose its cut and starting positions, from which r²SCAN relaxed it, with its middle held. A reconstruction may have been missed.", "The remaining notes are on the crystal's structure and ground state.", "The gap in r²SCAN is typically 20 to 30% too narrow, by our tests."], "caution": "Some of these results are doubtful; see the notes after them.", "structure": {"cell": {"a": 4.577, "b": 11.756, "c": 9.786, "beta": 92.48}, "sites": [["Ba", "4e", 0.2434, 0.1692, 0.4619], ["Se", "4e", 0.1852, 0.6053, 0.7436], ["Se", "4e", 0.2688, 0.5808, 0.355], ["O", "4e", 0.1169, 0.0358, 0.1578], ["O", "4e", 0.1554, 0.1566, 0.7584], ["O", "4e", 0.2335, 0.6913, 0.4598], ["O", "4e", 0.2404, 0.5585, 0.9043], ["O", "4e", 0.2887, 0.6388, 0.2001]], "relaxed_in": "r²SCAN", "starting_structure": "a calculated one from the Materials Project", "slab": {"atoms": 96, "thickness_A": 22.6, "surface_cell": {"a": 4.58, "b": 15.3, "gamma": 91.6}}}, "values": {"surface_energy_J_per_m2": 0.3, "ionisation_energy_eV": 6.85, "electron_affinity_eV": 2.9, "ionisation_energy_hse06_eV": 7.46, "electron_affinity_hse06_eV": 2.54, "gap_at_face_eV": 3.41, "filled_surface_states_above_valence_top_eV": 0.41, "empty_surface_states_below_conduction_bottom_eV": 0.12, "tensile_surface_stress_averaged_over_directions_N_per_m": 0.1, "outer_atoms_move_out_from_slab_middle_A": {"O": -0.84}}, "ground_state": {"method": "r²SCAN", "program": "dft", "energy_above_hull_meV_per_atom": 0, "magnetic_order": "none"}, "notes_on_the_results": {"notes": ["Relaxing moves O atoms by up to 2.3 Å, so the values are of a face that has rearranged, and may no longer end as it was cut."]}, "run_times": {"this_property": ["The learned potential PET-OMat, first guess at the structure, which DFT may not use (32 atoms): 17 s on 4 vCPUs (AMD EPYC).", "The learned potential PET-OMat, screening and relaxations of candidate slabs, 4 runs: from 76 s (at most 128 atoms, 1 face) to 12 min (at most 200 atoms, 1 face) on 16 vCPUs, summing to 25 min.", "r²SCAN relaxation in a fixed cell, 5 runs (8 k-points, cell with vacuum): from 28 s (32 atoms, 9 steps) to 2.0 min (96 atoms, 10 steps) on 16 vCPUs (AMD EPYC), summing to 5.9 min.", "r²SCAN single point, 8 runs: from 10 s (32 atoms, 45 k-points) to 48 s (96 atoms, 10 k-points, cell with vacuum) on 16 vCPUs (AMD EPYC), summing to 3.3 min.", "r²SCAN single point, 2 runs (32 atoms): 34 s (6 k-points, cell with vacuum) and 39 s (30 k-points) on 4 vCPUs (AMD EPYC).", "r²SCAN single point with band energies, 2 runs (bands at 22 k-points, cell with vacuum): 95 s (64 atoms, 15 k-points) and 2.6 min (96 atoms, 10 k-points) on 16 vCPUs (AMD EPYC).", "r²SCAN single point with band energies, 2 runs (32 atoms, bands at 1 k-point): 16 s (12 k-points) and 19 s (20 k-points) on 4 vCPUs (AMD EPYC).", "HSE06 single point with band energies (32 atoms, 12 k-points, bands at 4 k-points): 30 s on 16 vCPUs (AMD EPYC).", "HSE06 single point, 2 runs (cell with vacuum): 48 s (32 atoms, 6 k-points) and 73 s (64 atoms, 3 k-points) on 16 vCPUs (AMD EPYC).", "Together these used 11 vCPU-hours.", "These runs were for 3 cuts of its faces together."]}}